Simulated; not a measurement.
{"conductor": "NiAl (CsCl type)", "boundary": "Σ41 (443)[1-10] symmetric tilt boundary", "disorientation_deg": 55.9, "series": ["The resistance of grain boundaries in NiAl (CsCl type): symmetric tilt about [1-10]", "The resistance of the Σ41 (443)[1-10] symmetric tilt boundary in cubic conductors"], "method": "Landauer transmission at zero bias between two semi-infinite perfect crystals, from plane-wave PAW DFT in our DFT code, in r²SCAN, PBEsol and LAK (the meta-GGA of Lebeda, Aschebrock and Kümmel), all on one structure. The junction's potential comes from a slab of 240 atoms, with about 15 Å or more of each crystal, k-points that span 38 Å or more, a Gaussian smearing of 0.1 eV and no search for lower electronic states. The program then solved that slab again with Fermi–Dirac occupations at 300 K, on k-points that it chose for an error of 1% in the resistance (171 inequivalent ones in r²SCAN, where the table of runs counts the first run's). Each crystal's potential comes from a bulk run of its own. The plane waves fade out smoothly around 480 eV in r²SCAN, 360 eV in PBEsol and 570 eV in LAK. The conductance per area, G, is averaged over the electrons' energies at 300 K, with the atoms at rest, and is summed over 329 inequivalent k-points in r²SCAN, which the program refined. With G₁ and G₂ the perfect crystals' ballistic conductances, the specific resistance is 1/G − (1/G₁ + 1/G₂)/2, a formula that takes the arriving electrons' directions to be randomised. 1 fΩ m² is 10⁻¹⁵ Ω m².", "structure_found_by": "The clean boundary is flat, ordered and at 0 K. 2,554 trials on interatomic potentials, ranked by the learned potential PET-MAD, proposed its forms, at the crystal's own composition. r²SCAN relaxed the best in a periodic bicrystal, whose boundaries are about 12 Å apart, and this is the lowest that ended soundly, or the simplest that ties with it. It was then set between two perfect crystals at r²SCAN's lattice, which were held at the offset of that bicrystal's grains, and r²SCAN relaxed the 24 Å between them again, in a slab with about 7 Å or more of each.", "tests": "On 15 ordered grain boundaries in 11 conductors, 25 Å of each crystal in the slab changed the resistance by at most 0.5%. Relaxing a region about 10 Å thicker around each of those boundaries changed its resistance by at most 2%. As a second code, SIESTA with TBtrans repeated 200 of our smaller ordered boundaries in PBEsol, on the same structures and by the same formula. Of those, 95 had a guest, and 183 were drawn at random. It gave no result on 2 more. Our DFT code's whole resistance differed from SIESTA's by a median 1.3%, and by at most 20%.", "lab_check": "We found no usable measurement of the resistance of a boundary or fault in such a compound. On elemental metals' clean boundaries this method missed its lab check, as in earlier studies, since real polycrystals resisted up to several times as much.", "results": {"r²SCAN": {"specific_resistance_fOhm_m2": 0.756, "conductance_per_fOhm_m2": 0.5926, "perfect_crystal's_ballistic_conductance_per_fOhm_m2": 1.07, "percent_of_channels_reflected": 44.8, "program's_estimate_of_the_k_sum's_error_in_the_conductance_percent": 0.8}, "PBEsol": {"specific_resistance_fOhm_m2": 0.735, "conductance_per_fOhm_m2": 0.6008, "perfect_crystal's_ballistic_conductance_per_fOhm_m2": 1.08, "percent_of_channels_reflected": 44.2, "program's_estimate_of_the_k_sum's_error_in_the_conductance_percent": 0.6}, "LAK": {"specific_resistance_fOhm_m2": 0.785, "conductance_per_fOhm_m2": 0.5822, "perfect_crystal's_ballistic_conductance_per_fOhm_m2": 1.07, "percent_of_channels_reflected": 45.7, "program's_estimate_of_the_k_sum's_error_in_the_conductance_percent": 0.7}}, "range_across_methods_as_percent_of_their_mean": 6.5, "resistivity_that_one_such_boundary_across_a_line_every_10_nm_would_add_uOhm_cm": {"r²SCAN": 7.56, "PBEsol": 7.35, "LAK": 7.85}, "copper_calculated_likewise": {"boundary": "Σ5 (210)[001] symmetric tilt boundary", "specific_resistance_fOhm_m2": {"r²SCAN": 0.142, "PBEsol": 0.14, "LAK": 0.146}, "this_boundary's_over_that": {"r²SCAN": 5.3, "PBEsol": 5.2, "LAK": 5.4}}, "the_boundary": {"about": "In r²SCAN, for the clean boundary in the periodic bicrystal. A bond joins unlike atoms within 3.1 Å. An atom is disturbed if its neighbours lie, as a root mean square, over a tenth of the shortest bond from their places in either grain.", "lattice_constants_A": [2.864, 2.864, 2.864], "energy_J_m2": 0.971, "excess_volume_A3_per_A2": 0.33, "repeat's_area_A2": 52.5, "the_boundary's_plane_is": "no mirror or glide plane", "disturbed_atoms_per_nm2": 40.0, "net_bonds_missing_per_nm2": 13.3, "shortest_distances_A": {"bicrystal": {"Al–Al": 2.74, "Al–Ni": 2.3, "Ni–Ni": 2.35}, "bulk": {"Al–Al": 2.86, "Al–Ni": 2.48, "Ni–Ni": 2.86}}}, "its_electrons": {"method": "r²SCAN", "percent_reflected_at_0.15_eV_below_the_Fermi_level_at_it_and_0.15_eV_above": [44, 45, 46], "least_and_most_Bader_charge_e": {"between_the_crystals": {"Al": [1.69, 1.99], "Ni": [-2.21, -1.54]}, "in_the_lower_crystal": {"Ni": -1.93, "Al": 1.94}}}, "structure": {"repeat_in_the_plane_A": [[4.05, 0.0, 0.0], [-2.025, 12.9662, 0.0]], "lower_crystal": {"fills_the_heights_below_A": -0.009, "vectors_A": [[4.05, 0.0, 0.0], [2.025, 12.9662, 0.0], [2.025, 3.4787, 0.4472]], "atoms_A": [["Ni", 3.037, 0.944, 3.457], ["Al", 3.037, 0.628, 5.917]]}, "atoms_between_A": [["Al", 1.012, 7.272, 0.1], ["Ni", 1.012, 2.529, 0.328], ["Al", -1.012, 10.749, 0.55], ["Ni", 3.037, 6.014, 0.773], ["Al", 3.037, 1.256, 0.999], ["Ni", 1.012, 9.487, 1.225], ["Al", 1.012, 4.742, 1.434], ["Ni", 1.012, -0.01, 1.674], ["Al", -1.012, 8.218, 1.89], ["Ni", 3.037, 3.481, 2.103], ["Al", 1.012, 11.69, 2.35], ["Ni", 1.012, 6.95, 2.56], ["Al", 1.012, 2.204, 2.771], ["Ni", -1.012, 10.419, 3.011], ["Al", 3.037, 5.692, 3.227], ["Ni", 3.037, 0.926, 3.462], ["Al", 1.012, 9.164, 3.689], ["Ni", 1.012, 4.423, 3.88], ["Al", -1.012, 12.628, 4.145], ["Ni", -1.012, 7.899, 4.342], ["Al", 3.037, 3.159, 4.551], ["Ni", 1.012, 11.363, 4.821], ["Al", 1.012, 6.642, 5.021], ["Ni", 1.012, 1.898, 5.203], ["Al", -1.012, 10.105, 5.503], ["Ni", 3.037, 5.383, 5.676], ["Al", 3.037, 0.614, 5.925], ["Ni", 1.012, 8.849, 6.147], ["Al", 1.012, 4.12, 6.324], ["Ni", -1.012, 12.312, 6.634], ["Al", -1.012, 7.586, 6.816], ["Ni", 3.037, 2.873, 6.991], ["Al", 1.012, 11.04, 7.288], ["Ni", 1.012, 6.307, 7.485], ["Al", 1.012, 1.577, 7.59], ["Ni", -1.012, 9.785, 8.026], ["Al", 3.037, 5.072, 8.172], ["Ni", 3.037, 0.252, 8.429], ["Al", 1.012, 8.524, 8.578], ["Ni", 1.012, 3.772, 8.747], ["Al", -1.012, 11.954, 9.129], ["Ni", -1.012, 7.338, 9.307], ["Al", 3.037, 2.511, 9.478], ["Ni", 1.012, 10.665, 9.717], ["Ni", 1.012, 1.246, 9.857], ["Al", 1.012, 5.988, 9.891], ["Ni", 3.037, 4.741, 10.707], ["Al", -1.012, 9.64, 10.794], ["Ni", 1.012, 8.183, 10.951], ["Al", 1.012, 12.881, 11.004], ["Al", 1.012, 3.422, 11.127], ["Al", -1.012, 7.013, 11.756], ["Ni", 1.012, 1.067, 12.182], ["Ni", 1.012, 10.425, 12.237], ["Ni", 1.012, 5.747, 12.239], ["Al", 3.037, 2.302, 12.6], ["Al", -1.012, 11.706, 12.82], ["Al", 1.012, 8.112, 13.348], ["Ni", 1.012, 3.5, 13.466], ["Ni", 3.037, -0.025, 13.568], ["Al", 3.037, 4.897, 13.624], ["Ni", -1.012, 9.471, 13.895], ["Al", 1.012, 1.287, 14.455], ["Al", 1.012, 10.721, 14.653], ["Ni", 1.012, 5.945, 14.685], ["Ni", 3.037, 2.633, 15.046], ["Al", -1.012, 7.279, 15.127], ["Ni", -1.012, 11.999, 15.349], ["Ni", 1.012, 8.512, 15.778], ["Al", 1.012, 3.816, 15.793], ["Al", 3.037, 0.324, 16.079], ["Ni", 3.037, 5.109, 16.316], ["Al", -1.012, 9.788, 16.448], ["Ni", 1.012, 1.6, 16.827], ["Al", 1.012, 6.357, 17.029], ["Ni", 1.012, 11.051, 17.124], ["Al", 3.037, 2.868, 17.494], ["Ni", -1.012, 7.614, 17.647], ["Al", -1.012, 12.317, 17.846], ["Ni", 1.012, 4.146, 18.171], ["Al", 1.012, 8.866, 18.281], ["Ni", 3.037, 0.625, 18.547], ["Al", 3.037, 5.399, 18.794], ["Ni", -1.012, 10.111, 18.961], ["Al", 1.012, 1.902, 19.252], ["Ni", 1.012, 6.652, 19.459], ["Al", 1.012, 11.377, 19.628], ["Ni", 3.037, 3.175, 19.936], ["Al", -1.012, 7.917, 20.108], ["Ni", -1.012, 12.638, 20.324], ["Al", 1.012, 4.443, 20.596], ["Ni", 1.012, 9.171, 20.766], ["Al", 3.037, 0.948, 21.005], ["Ni", 3.037, 5.712, 21.252], ["Al", -1.012, 10.44, 21.435], ["Ni", 1.012, 2.217, 21.697], ["Al", 1.012, 6.973, 21.911], ["Ni", 1.012, 11.708, 22.109], ["Al", 3.037, 3.491, 22.367], ["Ni", -1.012, 8.242, 22.573], ["Al", 1.012, -0.001, 22.794], ["Ni", 1.012, 4.76, 23.039], ["Al", 1.012, 9.498, 23.239], ["Ni", 3.037, 1.275, 23.462], ["Al", 3.037, 6.023, 23.7], ["Ni", -1.012, 10.759, 23.904]], "upper_crystal": {"fills_the_heights_above_A": 24.029, "vectors_A": [[-4.05, 0.0, 0.0], [-2.025, -12.9662, 0.0], [-2.025, -3.4787, 0.4472]], "atoms_A": [["Ni", -1.012, 12.022, 15.42], ["Al", -1.012, 12.339, 17.879]]}}, "run_times": ["r²SCAN relaxation between two leads, in our DFT code (168 atoms): 24 s on one H200.", "r²SCAN transmission in our DFT code (240 atoms): 882 s on one H200.", "PBEsol transmission in our DFT code (240 atoms): 389 s on one H200.", "LAK transmission in our DFT code (240 atoms): 1,399 s on one H200."]}